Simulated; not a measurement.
{"material": "amorphous CaO on Si", "family": "amorphous insulators on silicon, germanium and other cubic channels", "design": {"channel": "Si", "host": "Ca", "guest": null, "share": 0.2, "nitrogen": 0}, "what": "one periodic stack of amorphous CaO and Si(001), with two interfaces", "formula": "Ca62O78Si88", "method": "A stack is periodic, with two abrupt interfaces on Si(001), and has no native oxide, interlayer, hydrogen or fixed charge. The insulator has just enough extra anions to take the electrons of the faces' cut bonds. The insulator was melted and quenched between the faces by the learned potential PET-MAD, with every mass set to 25 u, under restraints that keep the channel whole, its back bonds free of anions, the anions apart and the film unpolarised. Then r²SCAN relaxed it for up to about eight steps at one k-point, with the channel's inner planes held, and lined up the two sides by the potentials at their atoms. The insulator's edges are medians over 6 cells of the glass alone, which PET-MAD quenched and r²SCAN relaxed. They are from PBE0 with 1/ε∞ of exact exchange, in one snapshot of PET-MAD's zero-point and 300 K vibrations. The channel's edges are HSE06's at r²SCAN's lattice, with the valence edge raised as spin–orbit coupling raises r²SCAN's. The code is our DFT code, but for the channel's lattice and spin–orbit shift and the glass's ε∞, which are VASP's.", "check_against_measurements": {"summary": "This method failed its check, against internal photoemission from one group on 12 channels and photoemission from seven groups on silicon. Between channels, a change in the insulator's conduction edge over the channel's valence edge was 0.68 eV off (root mean square), where 0.5 was allowed and predicting no change gives 0.70. A change of insulator was 0.69 eV off for electrons, against 0.64, and 0.87 for holes, against 0.92. Without silica, both were about twice as far off as predicting no change. Against internal photoemission, the conduction edges of insulators other than silica lay 0.5 eV too low on silicon, on average, and 0.5 eV too high on germanium. Barriers for holes were 0.7 eV too high on average, and Al₂O₃'s and HfO₂'s on silicon 0.9 to 2.3 eV too high. Nine of the alloy channels weren't compared, SiGe among them. The channel's gap, which the barrier for electrons subtracts, is unchecked, as are the density, the permittivity and the bonds.", "properties": {}}, "caveats": ["The potential feels no long-range field, and it sets where the ions near the interface end up, and so the interface's dipole. Melting eight pairs again in r²SCAN moved their mean barriers by up to 0.7 eV, and the standard errors leave that out.", "A stack has a gap if r²SCAN gives it over 0.3 eV at its one k-point. The others are averaged in, and the mean is unsound if they are the majority.", "By our own rule, a cell is partly crystallised if its cations' strongest Bragg peak is over half a perfect crystal's. Glassy ones have 0.15 to 0.4 of it, and some lie between.", "The hybrid's gaps of these glasses can miss those of real films by about 2 eV either way. Silica's is 9.9 eV against a measured 8.9 (Afanas'ev and Stesmans, 2000)."], "this_stack": {"electron_barrier_ev": 1.342, "hole_barrier_ev": 2.309, "r2scan_gap_at_one_k_point_ev": 0.724}, "mean_of_all_stacks": {"electron_barrier_ev": 1.074, "hole_barrier_ev": 2.576, "percent_with_a_gap": 90.0}, "partly_crystallised": false, "strongest_bragg_peak_of_the_cations": 0.269, "mean_atom_of_the_channel_faces": {"bonds_to_insulator_anions": 2.062, "bonds_to_insulator_cations": 0.0, "bonds_along_the_face": 0.0, "share_with_under_four_bonds": 0.0}, "largest_force_left_ev_angstrom": 0.111, "quench_ps": 13.8, "structure_from_learned_potential": {"lattice_angstrom": [[10.88, 0.0, 0.0], [0.0, 10.88, 0.0], [0.0, 0.0, 34.739]], "sites_fractional": [["Si", 0.9883, 0.9772, 0.3901], ["Si", 0.276, 0.2737, 0.3892], ["Si", 0.02, 0.5264, 0.3878], ["Si", 0.2246, 0.7285, 0.3909], ["Si", 0.5255, 0.0187, 0.398], ["Si", 0.7564, 0.1818, 0.4236], ["Si", 0.4789, 0.4754, 0.3904], ["Si", 0.7786, 0.7773, 0.3948], ["Si", 0.1288, 0.3786, 0.3511], ["Si", 0.3852, 0.1241, 0.3546], ["Si", 0.1249, 0.8715, 0.3505], ["Si", 0.3727, 0.6241, 0.3531], ["Si", 0.6296, 0.3669, 0.3537], ["Si", 0.8665, 0.1327, 0.3598], ["Si", 0.6305, 0.8804, 0.3558], ["Si", 0.8738, 0.633, 0.3509], ["Si", 0.9959, 0.2488, 0.3157], ["Si", 0.2539, 0.0022, 0.3144], ["Si", 0.0004, 0.7511, 0.3113], ["Si", 0.2525, 0.5024, 0.312], ["Si", 0.5035, 0.2514, 0.3135], ["Si", 0.7515, 0.0064, 0.3155], ["Si", 0.5026, 0.7524, 0.3153], ["Si", 0.7456, 0.4995, 0.3139], ["Si", 0.125, 0.125, 0.274], ["Si", 0.375, 0.375, 0.274], ["Si", 0.125, 0.625, 0.274], ["Si", 0.375, 0.875, 0.274], ["Si", 0.625, 0.125, 0.274], ["Si", 0.875, 0.375, 0.274], ["Si", 0.625, 0.625, 0.274], ["Si", 0.875, 0.875, 0.274], ["Si", 0.0, 0.0, 0.2349], ["Si", 0.25, 0.25, 0.2349], ["Si", 0.0, 0.5, 0.2349], ["Si", 0.25, 0.75, 0.2349], ["Si", 0.5, 0.0, 0.2349], ["Si", 0.75, 0.25, 0.2349], ["Si", 0.5, 0.5, 0.2349], ["Si", 0.75, 0.75, 0.2349], ["Si", 0.125, 0.375, 0.1957], ["Si", 0.375, 0.125, 0.1957], ["Si", 0.125, 0.875, 0.1957], ["Si", 0.375, 0.625, 0.1957], ["Si", 0.625, 0.375, 0.1957], ["Si", 0.875, 0.125, 0.1957], ["Si", 0.625, 0.875, 0.1957], ["Si", 0.875, 0.625, 0.1957], ["Si", 0.0, 0.25, 0.1566], ["Si", 0.25, 0.0, 0.1566], ["Si", 0.0, 0.75, 0.1566], ["Si", 0.25, 0.5, 0.1566], ["Si", 0.5, 0.25, 0.1566], ["Si", 0.75, 0.0, 0.1566], ["Si", 0.5, 0.75, 0.1566], ["Si", 0.75, 0.5, 0.1566], ["Si", 0.125, 0.125, 0.1174], ["Si", 0.375, 0.375, 0.1174], ["Si", 0.125, 0.625, 0.1174], ["Si", 0.375, 0.875, 0.1174], ["Si", 0.625, 0.125, 0.1174], ["Si", 0.875, 0.375, 0.1174], ["Si", 0.625, 0.625, 0.1174], ["Si", 0.875, 0.875, 0.1174], ["Si", 0.0027, 0.9982, 0.0796], ["Si", 0.2522, 0.248, 0.0785], ["Si", 0.0029, 0.4982, 0.077], ["Si", 0.2519, 0.7473, 0.0772], ["Si", 0.502, 0.9987, 0.0777], ["Si", 0.7522, 0.2491, 0.0776], ["Si", 0.5007, 0.5005, 0.0788], ["Si", 0.7525, 0.7494, 0.0782], ["Si", 0.1327, 0.3732, 0.0379], ["Si", 0.3753, 0.1217, 0.0388], ["Si", 0.1246, 0.8745, 0.0397], ["Si", 0.3791, 0.622, 0.0375], ["Si", 0.6279, 0.3791, 0.0397], ["Si", 0.8859, 0.1259, 0.0399], ["Si", 0.6323, 0.8783, 0.0383], ["Si", 0.8801, 0.6277, 0.0383], ["Si", 0.0291, 0.2275, 0.9991], ["Si", 0.2299, 0.0127, 0.0001], ["Si", 0.9875, 0.7709, 0.9982], ["Si", 0.2796, 0.4725, 0.9977], ["Si", 0.4876, 0.2659, 0.0027], ["Si", 0.7863, 0.9823, 0.001], ["Si", 0.5255, 0.7328, 0.0006], ["Si", 0.7335, 0.5238, 0.0006], ["O", 0.9748, 0.4972, 0.8904], ["Ca", 0.7358, 0.0171, 0.7571], ["Ca", 0.6876, 0.757, 0.5184], ["O", 0.1289, 0.1196, 0.9882], ["Ca", 0.9942, 0.5504, 0.4861], ["Ca", 0.0213, 0.7074, 0.8731], ["Ca", 0.466, 0.916, 0.8575], ["O", 0.1772, 0.9284, 0.5005], ["O", 0.2776, 0.982, 0.8287], ["Ca", 0.964, 0.9355, 0.4805], ["O", 0.9722, 0.2867, 0.9605], ["Ca", 0.2663, 0.734, 0.9452], ["O", 0.0949, 0.4753, 0.639], ["O", 0.9043, 0.7443, 0.5115], ["O", 0.0648, 0.0268, 0.4268], ["O", 0.3728, 0.378, 0.4068], ["Ca", 0.9328, 0.8573, 0.5673], ["Ca", 0.6132, 0.8846, 0.5987], ["O", 0.4481, 0.322, 0.863], ["Ca", 0.9111, 0.1936, 0.6987], ["Ca", 0.2252, 0.1898, 0.7149], ["Ca", 0.8664, 0.231, 0.5079], ["O", 0.0474, 0.7141, 0.9597], ["O", 0.694, 0.2043, 0.7196], ["Ca", 0.8161, 0.7874, 0.6967], ["Ca", 0.7434, 0.3928, 0.7457], ["Ca", 0.1525, 0.6805, 0.6368], ["Ca", 0.7091, 0.0842, 0.6614], ["O", 0.8551, 0.0428, 0.8106], ["O", 0.0194, 0.9199, 0.8819], ["O", 0.6214, 0.6945, 0.5781], ["O", 0.0772, 0.7921, 0.7962], ["Ca", 0.6654, 0.3323, 0.6062], ["Ca", 0.4786, 0.9802, 0.5101], ["Ca", 0.6322, 0.1833, 0.849], ["O", 0.7337, 0.311, 0.4471], ["O", 0.574, 0.0076, 0.8097], ["O", 0.4834, 0.7812, 0.9583], ["O", 0.8044, 0.2087, 0.8891], ["Ca", 0.3075, 0.8297, 0.5805], ["O", 0.4349, 0.0618, 0.8971], ["O", 0.4304, 0.8667, 0.6302], ["Ca", 0.054, 0.9778, 0.8207], ["O", 0.9695, 0.3282, 0.7443], ["Ca", 0.0232, 0.2882, 0.8882], ["O", 0.8099, 0.9397, 0.6171], ["O", 0.0852, 0.2616, 0.8254], ["Ca", 0.4884, 0.3951, 0.8027], ["Ca", 0.915, 0.6756, 0.7798], ["Ca", 0.7442, 0.8621, 0.8277], ["O", 0.3613, 0.0219, 0.5659], ["Ca", 0.1606, 0.0663, 0.5495], ["Ca", 0.4994, 0.7415, 0.4382], ["O", 0.5716, 0.1402, 0.6152], ["Ca", 0.4154, 0.2271, 0.5602], ["Ca", 0.4224, 0.8426, 0.6939], ["Ca", 0.1512, 0.7682, 0.7331], ["O", 0.624, 0.1194, 0.4152], ["Ca", 0.2566, 0.738, 0.4919], ["O", 0.1278, 0.5725, 0.7475], ["Ca", 0.5401, 0.9932, 0.9449], ["O", 0.8524, 0.9944, 0.7018], ["O", 0.8892, 0.8731, 0.4089], ["O", 0.2991, 0.6199, 0.5875], ["O", 0.6332, 0.6318, 0.9879], ["Ca", 0.6469, 0.7063, 0.9184], ["O", 0.8798, 0.8716, 0.986], ["O", 0.3568, 0.2327, 0.7751], ["O", 0.3256, 0.5277, 0.8088], ["Ca", 0.0156, 0.2514, 0.4334], ["O", 0.6095, 0.7554, 0.687], ["O", 0.2164, 0.2256, 0.4292], ["Ca", 0.7717, 0.4985, 0.859], ["O", 0.5358, 0.5297, 0.4302], ["O", 0.8462, 0.6815, 0.8407], ["O", 0.2856, 0.7836, 0.4294], ["O", 0.0371, 0.3316, 0.4925], ["O", 0.4036, 0.4052, 0.5251], ["O", 0.199, 0.1955, 0.8991], ["O", 0.4657, 0.7556, 0.5021], ["O", 0.2826, 0.7293, 0.8812], ["O", 0.3942, 0.0636, 0.703], ["Ca", 0.7402, 0.4975, 0.4184], ["O", 0.3532, 0.8035, 0.7553], ["O", 0.8199, 0.5788, 0.7281], ["Ca", 0.4881, 0.2653, 0.7189], ["O", 0.2779, 0.9448, 0.9618], ["O", 0.847, 0.1114, 0.4534], ["O", 0.7188, 0.7138, 0.4328], ["O", 0.5466, 0.2094, 0.9638], ["O", 0.6901, 0.2758, 0.5413], ["O", 0.1122, 0.8694, 0.5997], ["O", 0.0919, 0.1372, 0.6695], ["Ca", 0.3409, 0.543, 0.7317], ["Ca", 0.8438, 0.005, 0.9025], ["Ca", 0.7611, 0.0937, 0.5724], ["O", 0.1182, 0.6282, 0.4056], ["O", 0.9447, 0.0562, 0.539], ["Ca", 0.5136, 0.6515, 0.6381], ["O", 0.4681, 0.955, 0.4359], ["Ca", 0.0031, 0.5101, 0.7015], ["Ca", 0.2641, 0.3602, 0.4793], ["Ca", 0.3998, 0.0126, 0.7729], ["O", 0.6621, 0.8944, 0.892], ["Ca", 0.3843, 0.0662, 0.6322], ["Ca", 0.8994, 0.2406, 0.8027], ["O", 0.381, 0.3638, 0.986], ["O", 0.5855, 0.585, 0.8751], ["O", 0.3137, 0.3606, 0.6989], ["Ca", 0.627, 0.6614, 0.7427], ["Ca", 0.0027, 0.5041, 0.9517], ["Ca", 0.2672, 0.739, 0.8123], ["O", 0.4013, 0.169, 0.4937], ["Ca", 0.2133, 0.9944, 0.8992], ["Ca", 0.3822, 0.2485, 0.9192], ["Ca", 0.3105, 0.4483, 0.6421], ["Ca", 0.2849, 0.1956, 0.8379], ["Ca", 0.2646, 0.0238, 0.4492], ["O", 0.9506, 0.4673, 0.4252], ["O", 0.7162, 0.349, 0.8117], ["O", 0.6623, 0.9468, 0.5382], ["Ca", 0.2066, 0.4629, 0.558], ["O", 0.0234, 0.7591, 0.6826], ["O", 0.221, 0.2636, 0.5839], ["O", 0.1827, 0.553, 0.501], ["O", 0.7558, 0.8084, 0.765], ["O", 0.8381, 0.2339, 0.6344], ["Ca", 0.5579, 0.3075, 0.4894], ["O", 0.5036, 0.452, 0.6153], ["Ca", 0.9996, 0.9535, 0.6523], ["O", 0.7447, 0.0479, 0.9614], ["O", 0.23, 0.5251, 0.9574], ["O", 0.5433, 0.4655, 0.7439], ["Ca", 0.1575, 0.4058, 0.7843], ["Ca", 0.7586, 0.2623, 0.9485], ["Ca", 0.4761, 0.5672, 0.5562], ["O", 0.7852, 0.4737, 0.9601], ["Ca", 0.0505, 0.2779, 0.6233], ["Ca", 0.3894, 0.5368, 0.8713], ["O", 0.3252, 0.649, 0.6767]]}, "structure_after_r2scan": {"lattice_angstrom": [[10.88, 0.0, 0.0], [0.0, 10.88, 0.0], [0.0, 0.0, 34.739]], "sites_fractional": [["Si", 0.9873, 0.9742, 0.3909], ["Si", 0.2714, 0.2741, 0.3898], ["Si", 0.0171, 0.5231, 0.3873], ["Si", 0.2234, 0.7247, 0.3896], ["Si", 0.5201, 0.0168, 0.3979], ["Si", 0.7515, 0.1755, 0.4228], ["Si", 0.478, 0.4747, 0.3877], ["Si", 0.7772, 0.7732, 0.3944], ["Si", 0.1267, 0.3769, 0.3508], ["Si", 0.3804, 0.1229, 0.3549], ["Si", 0.1242, 0.871, 0.3506], ["Si", 0.3704, 0.6219, 0.3517], ["Si", 0.631, 0.365, 0.3527], ["Si", 0.866, 0.1267, 0.3604], ["Si", 0.6296, 0.8803, 0.356], ["Si", 0.8718, 0.6302, 0.3504], ["Si", 0.9936, 0.2466, 0.3159], ["Si", 0.2525, 0.001, 0.3141], ["Si", 0.9994, 0.7503, 0.3114], ["Si", 0.2498, 0.5003, 0.3113], ["Si", 0.5013, 0.2503, 0.3135], ["Si", 0.7508, 0.0048, 0.3152], ["Si", 0.5019, 0.7521, 0.3151], ["Si", 0.7438, 0.4982, 0.3132], ["Si", 0.125, 0.125, 0.274], ["Si", 0.375, 0.375, 0.274], ["Si", 0.125, 0.625, 0.274], ["Si", 0.375, 0.875, 0.274], ["Si", 0.625, 0.125, 0.274], ["Si", 0.875, 0.375, 0.274], ["Si", 0.625, 0.625, 0.274], ["Si", 0.875, 0.875, 0.274], ["Si", 0.0, 0.0, 0.2349], ["Si", 0.25, 0.25, 0.2349], ["Si", 0.0, 0.5, 0.2349], ["Si", 0.25, 0.75, 0.2349], ["Si", 0.5, 0.0, 0.2349], ["Si", 0.75, 0.25, 0.2349], ["Si", 0.5, 0.5, 0.2349], ["Si", 0.75, 0.75, 0.2349], ["Si", 0.125, 0.375, 0.1957], ["Si", 0.375, 0.125, 0.1957], ["Si", 0.125, 0.875, 0.1957], ["Si", 0.375, 0.625, 0.1957], ["Si", 0.625, 0.375, 0.1957], ["Si", 0.875, 0.125, 0.1957], ["Si", 0.625, 0.875, 0.1957], ["Si", 0.875, 0.625, 0.1957], ["Si", 0.0, 0.25, 0.1566], ["Si", 0.25, 0.0, 0.1566], ["Si", 0.0, 0.75, 0.1566], ["Si", 0.25, 0.5, 0.1566], ["Si", 0.5, 0.25, 0.1566], ["Si", 0.75, 0.0, 0.1566], ["Si", 0.5, 0.75, 0.1566], ["Si", 0.75, 0.5, 0.1566], ["Si", 0.125, 0.125, 0.1174], ["Si", 0.375, 0.375, 0.1174], ["Si", 0.125, 0.625, 0.1174], ["Si", 0.375, 0.875, 0.1174], ["Si", 0.625, 0.125, 0.1174], ["Si", 0.875, 0.375, 0.1174], ["Si", 0.625, 0.625, 0.1174], ["Si", 0.875, 0.875, 0.1174], ["Si", 0.0026, 0.9976, 0.0792], ["Si", 0.2522, 0.2471, 0.078], ["Si", 0.0035, 0.497, 0.0769], ["Si", 0.2523, 0.7461, 0.0771], ["Si", 0.5024, 0.9977, 0.0773], ["Si", 0.7526, 0.2475, 0.0773], ["Si", 0.5012, 0.4982, 0.0784], ["Si", 0.7529, 0.7481, 0.0781], ["Si", 0.1306, 0.371, 0.0369], ["Si", 0.3739, 0.1186, 0.0382], ["Si", 0.1246, 0.8721, 0.0396], ["Si", 0.3762, 0.6173, 0.037], ["Si", 0.6267, 0.3744, 0.039], ["Si", 0.8826, 0.1224, 0.0388], ["Si", 0.6324, 0.8759, 0.0378], ["Si", 0.8784, 0.6236, 0.0382], ["Si", 0.0268, 0.2236, 0.9983], ["Si", 0.2279, 0.0099, 0.9989], ["Si", 0.9879, 0.7654, 0.9988], ["Si", 0.2784, 0.4669, 0.9956], ["Si", 0.4868, 0.261, 0.0016], ["Si", 0.7865, 0.9764, 0.9988], ["Si", 0.525, 0.7272, 0.0015], ["Si", 0.7327, 0.5179, 0.9999], ["O", 0.9677, 0.4834, 0.8881], ["Ca", 0.714, 0.9959, 0.7578], ["Ca", 0.6727, 0.733, 0.5227], ["O", 0.1284, 0.1178, 0.9867], ["Ca", 0.9798, 0.5467, 0.486], ["Ca", 0.9924, 0.6821, 0.865], ["Ca", 0.4464, 0.895, 0.8606], ["O", 0.1661, 0.9187, 0.5011], ["O", 0.2548, 0.9627, 0.8286], ["Ca", 0.9544, 0.9269, 0.4812], ["O", 0.9688, 0.2809, 0.9592], ["Ca", 0.267, 0.7275, 0.9465], ["O", 0.0665, 0.456, 0.6333], ["O", 0.8933, 0.7311, 0.5141], ["O", 0.0597, 0.0248, 0.4284], ["O", 0.3775, 0.3722, 0.4046], ["Ca", 0.9311, 0.8523, 0.5688], ["Ca", 0.6136, 0.8293, 0.6089], ["O", 0.4182, 0.3039, 0.8627], ["Ca", 0.8968, 0.1758, 0.7049], ["Ca", 0.2185, 0.164, 0.7133], ["Ca", 0.8456, 0.2174, 0.509], ["O", 0.0503, 0.7055, 0.9612], ["O", 0.6806, 0.1789, 0.7214], ["Ca", 0.7935, 0.7696, 0.6949], ["Ca", 0.723, 0.3678, 0.7498], ["Ca", 0.1376, 0.6564, 0.6413], ["Ca", 0.7056, 0.0728, 0.6619], ["O", 0.8355, 0.004, 0.8121], ["O", 0.002, 0.8918, 0.8789], ["O", 0.5978, 0.6531, 0.5779], ["O", 0.0607, 0.7454, 0.7987], ["Ca", 0.6503, 0.3156, 0.6046], ["Ca", 0.4546, 0.9616, 0.5189], ["Ca", 0.5871, 0.1642, 0.8526], ["O", 0.7331, 0.3053, 0.4466], ["O", 0.5507, 0.9847, 0.8097], ["O", 0.4792, 0.7749, 0.9594], ["O", 0.7972, 0.1985, 0.8852], ["Ca", 0.2769, 0.8221, 0.5824], ["O", 0.4473, 0.0582, 0.8947], ["O", 0.4128, 0.8432, 0.6289], ["Ca", 0.0367, 0.9456, 0.8181], ["O", 0.9311, 0.3112, 0.7518], ["Ca", 0.0143, 0.2726, 0.8898], ["O", 0.8039, 0.9179, 0.6201], ["O", 0.0588, 0.2329, 0.8269], ["Ca", 0.4575, 0.38, 0.8028], ["Ca", 0.8801, 0.6625, 0.7755], ["Ca", 0.7089, 0.8342, 0.8258], ["O", 0.332, 0.0212, 0.5705], ["Ca", 0.1657, 0.0906, 0.54], ["Ca", 0.4952, 0.7393, 0.4395], ["O", 0.5686, 0.1244, 0.6169], ["Ca", 0.4105, 0.2398, 0.5605], ["Ca", 0.4081, 0.8178, 0.6931], ["Ca", 0.1473, 0.7182, 0.7351], ["O", 0.6118, 0.1233, 0.4165], ["Ca", 0.2402, 0.7305, 0.4893], ["O", 0.1179, 0.5204, 0.7393], ["Ca", 0.5381, 0.9823, 0.9448], ["O", 0.8402, 0.9735, 0.7039], ["O", 0.8899, 0.8667, 0.4084], ["O", 0.2772, 0.6027, 0.5905], ["O", 0.6321, 0.6264, 0.9875], ["Ca", 0.632, 0.6862, 0.9185], ["O", 0.8828, 0.867, 0.9854], ["O", 0.3309, 0.2172, 0.772], ["O", 0.2944, 0.5103, 0.8136], ["Ca", 0.005, 0.2496, 0.4358], ["O", 0.5941, 0.7267, 0.6772], ["O", 0.2083, 0.2331, 0.4301], ["Ca", 0.7451, 0.4711, 0.8587], ["O", 0.5331, 0.5354, 0.4267], ["O", 0.8143, 0.6526, 0.8354], ["O", 0.2837, 0.7786, 0.4284], ["O", 0.0168, 0.3274, 0.4959], ["O", 0.4222, 0.3902, 0.5138], ["O", 0.1851, 0.167, 0.8979], ["O", 0.4461, 0.7444, 0.5034], ["O", 0.3006, 0.7351, 0.8827], ["O", 0.3832, 0.034, 0.7037], ["Ca", 0.7342, 0.4937, 0.419], ["O", 0.3368, 0.7861, 0.7563], ["O", 0.7915, 0.555, 0.726], ["Ca", 0.4789, 0.2319, 0.719], ["O", 0.2753, 0.9431, 0.9601], ["O", 0.8345, 0.0993, 0.4538], ["O", 0.7169, 0.7102, 0.4322], ["O", 0.544, 0.2014, 0.9627], ["O", 0.6599, 0.236, 0.5396], ["O", 0.0906, 0.8325, 0.6077], ["O", 0.0698, 0.1231, 0.6712], ["Ca", 0.3179, 0.4842, 0.7246], ["Ca", 0.828, 0.9872, 0.8962], ["Ca", 0.7311, 0.0639, 0.5729], ["O", 0.1167, 0.6246, 0.4047], ["O", 0.9302, 0.047, 0.5393], ["Ca", 0.4674, 0.6149, 0.633], ["O", 0.4629, 0.9521, 0.4357], ["Ca", 0.969, 0.4919, 0.6982], ["Ca", 0.2465, 0.3565, 0.4849], ["Ca", 0.3787, 0.9868, 0.7735], ["O", 0.6495, 0.8705, 0.8903], ["Ca", 0.3869, 0.0468, 0.6327], ["Ca", 0.8626, 0.2087, 0.8132], ["O", 0.3802, 0.3582, 0.9844], ["O", 0.5681, 0.5562, 0.8778], ["O", 0.3173, 0.314, 0.6871], ["Ca", 0.5994, 0.6313, 0.7351], ["Ca", 0.9987, 0.4996, 0.9499], ["Ca", 0.2612, 0.72, 0.8151], ["O", 0.3574, 0.1454, 0.4974], ["Ca", 0.1891, 0.9661, 0.8975], ["Ca", 0.3635, 0.2255, 0.9198], ["Ca", 0.2827, 0.3988, 0.6317], ["Ca", 0.2586, 0.1771, 0.8365], ["Ca", 0.2606, 0.0225, 0.4497], ["O", 0.9487, 0.4635, 0.4248], ["O", 0.6787, 0.3249, 0.8133], ["O", 0.6355, 0.9126, 0.5461], ["Ca", 0.1348, 0.4739, 0.5649], ["O", 0.0019, 0.7253, 0.6886], ["O", 0.2006, 0.2791, 0.5788], ["O", 0.1678, 0.5482, 0.5053], ["O", 0.7188, 0.7858, 0.7603], ["O", 0.8218, 0.23, 0.6379], ["Ca", 0.5398, 0.2666, 0.4824], ["O", 0.4688, 0.4094, 0.6044], ["Ca", 0.9893, 0.9295, 0.6574], ["O", 0.7439, 0.0367, 0.9582], ["O", 0.2316, 0.5152, 0.954], ["O", 0.5191, 0.4374, 0.7423], ["Ca", 0.1102, 0.3922, 0.7887], ["Ca", 0.7551, 0.2517, 0.947], ["Ca", 0.4394, 0.5548, 0.5486], ["O", 0.782, 0.4671, 0.959], ["Ca", 0.0221, 0.2516, 0.6223], ["Ca", 0.3705, 0.5167, 0.8756], ["O", 0.308, 0.6294, 0.6795]]}, "definitions": "The barrier for holes is the channel's valence edge less the insulator's, and that for electrons is the insulator's conduction edge less the channel's. By our own rule, the glass's valence edge passes over one filled level for every 20 anions, which in oxides usually puts it 0.2 to 0.7 eV under the highest, and with nitrogen can put it further. Its conduction edge passes over up to as many empty levels that are spread over fewer than ten atoms.", "run_times": ["r²SCAN and HSE06 on the channel's crystal in our DFT code (8 atoms): 26 s on 16 vCPUs (Intel Xeon).", "melt, quench and vibrations of the glass with PET-MAD, 6 runs (112 atoms): 1,870 to 2,284 s each on 4 vCPUs (AMD EPYC).", "r²SCAN relaxation of the glass in our DFT code, 6 runs (112 atoms): 133 to 741 s each on 16 vCPUs (AMD EPYC).", "levels of the glass in our DFT code, once with HSE06 and twice with dielectric-dependent PBE0, 6 runs (112 atoms): 326 to 710 s each on 16 vCPUs (AMD EPYC, Intel Xeon).", "melt and quench of the insulator on the channel with PET-MAD, 10 runs (228 atoms): 492 to 1,192 s each on 16 vCPUs (AMD EPYC, Intel Xeon).", "r²SCAN relaxation of the stack in our DFT code, 10 runs (228 atoms): 151 to 983 s each on 16 vCPUs (AMD EPYC, Intel Xeon)."]}